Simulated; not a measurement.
{"formula": "HfTi2InB", "space_group": "P4/mmm", "property": "optical response and colour of a metal", "method": {"name": "r²SCAN", "program": "dft", "known_error": "In our tests on 21 metals, its reflectance near 633 nm missed the measured one by 4 percentage points in the median, but by 19 to 28 in copper, TiN and AuAl₂, and in an earlier test by 38 in VN."}, "notes": ["The spectrum is that of independent particles, without local fields or spin–orbit coupling. The free electrons' damping isn't calculated, but taken as 0.1 eV. The transitions between bands are smeared by 0.1 eV, and their lifetimes, which would smooth peaks and dips, are left out.", "A reflectance is a flat surface's at normal incidence, and the colour is that of its mirror reflection in daylight. They and ε are means over polarisations. The film is free-standing and has that mean ε, and the sunlight is AM1.5G. The sphere is far smaller than the wavelength, and a value for a range is a mean over photon energy.", "These are the figures of the magnetic order that is given, and can change much with that order. The plasma energy and colour can be far off if the moments are false. Its magnetic order, with its orbitals, has less symmetry than the structure, and so adds to any difference between polarisations. Domains, or warmth, would average that part out.", "The lowest plasmon is taken as the first energy at which ε₁ rises through zero with an ε₂ under 2, or under 5 if that zero is sharp. The strongest peak of energy loss can lie far higher. Over 8 eV ε₁ often grazes zero, so the plasmon can be many eV wide, and another zero could have counted. Its energy hasn't been tested against measurement."], "caution": "The crystal's structure or ground state is in some doubt; see the notes after the results.", "values": {"unscreened_plasma_energy_of_free_electrons_eV": 1.53, "polarisation_of_plasmon_and_onset": "along c", "lowest_plasmon_eV": 16.31, "interband_onset_eV": null, "reflectance_percent": {"450 nm": 56, "550 nm": 53, "633 nm": 48, "650 nm": 47}, "permittivity_at_633_nm": {"ε1": 17, "ε2": 18}, "interband_ε2": {"0.5 eV": 34, "0.75 eV": 18, "1 eV": 11, "1.25 eV": 11, "1.5 eV": 17, "2 eV": 19, "3 eV": 16, "5 eV": 11}, "colour_CIELAB": {"L*": 78, "a*": -4, "b*": -3, "C*": 5}, "sunlight_absorbed_by_an_opaque_piece_percent": 51, "daylight_through_a_10_nm_film_percent": 17, "width_of_hyperbolic_range_eV": null, "absorption_of_a_small_sphere_in_water_um2_per_um3": {"400 to 700 nm": 10, "700 to 1350 nm": 3.4}, "mean_interband_ε2_from_800_to_2500_nm": 16}, "structure": {"cell": {"a": 4.356, "c": 4.54}, "sites": [["Hf", "1a", 0, 0, 0], ["Ti", "2e", 0, 0.5, 0.5], ["In", "1c", 0.5, 0.5, 0], ["B", "1b", 0, 0, 0.5]], "relaxed_in": "r²SCAN", "starting_structure": "a calculated one from the Alexandria database"}, "ground_state": {"method": "r²SCAN", "program": "dft", "energy_above_hull_meV_per_atom": 35, "magnetic_order": "antiferromagnetic"}, "notes_on_the_results": {"notes": ["The free electrons' plasma energy is 1.53 eV (1.5 across c and 1.6 along c). The plasmon is given for light polarised along c, where the crystal conducts best. That polarisation's ε₁ first rises through zero at 0.73 eV, but with an ε₂ of 13 that is too damped to count as a plasmon. The lowest zero that is sharp, or has little loss, is the plasmon at 16.31 eV.", "Up to 8 eV, the mean ε₂ of the transitions between bands has local peaks of 30 at 2.4 eV and 12 at 5.2 eV. For light polarised along c, the ε₂ of the transitions between bands is already over 1 at 0.3 eV, the lowest energy that is looked at, so no onset is given. A clear window, in which it stays under 1 just above the plasmon, is looked for only where the plasmon lies under 5 eV.", "Between 0.5 and 5 eV, a small sphere of it in water absorbs with its most prominent peak at 4.32 eV, where its cross-section for each volume is 60 μm² per μm³ and ε is −4.3 + 7.3i for the polarisation that absorbs most. The sphere's plasmon needs ε₁ near −3.5 and a small ε₂.", "From 5.13 eV to 5.62 eV, ε₁ is negative for one polarisation and positive for another, and that is the widest of several such stretches. But to count as hyperbolic it has to be larger in size than ε₂ in both, and no such range is 0.05 eV wide. Within that stretch it comes nearest at 5.29 eV, where ε is −1.8 + 12i across c and 2.3 + 10i along c.", "The order of its spins splits polarisations that the structure makes alike, so its contrast between polarisations and any hyperbolic range may owe something to that order, and aren't given as values.", "The remaining notes are on the crystal's structure and ground state.", "Only some starts reach its moments, and DFT often gives such a metal moments that the real one lacks, so this one's may not be real.", "In its magnetic order, a distortion strains the crystal by up to 0.3%, which is averaged out in the structure that is given."]}, "run_times": {"this_property": ["r²SCAN single point with independent-particle optics (10 atoms, 8×8×8 k-mesh, 150 bands, k·p interpolation between the k-points, spin-polarised): 93 s on 16 vCPUs (AMD EPYC)."]}}